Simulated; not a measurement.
{"formula": "Hf3CoTe", "space_group": "P2_1/m", "property": "electric field gradients and quadrupole couplings", "method": {"name": "r²SCAN", "program": "dft", "known_error": "In our tests on 74 crystals, 83 quadrupole couplings of various elements lay typically 10% from the measured ones, and within 25% four times in five, though small ones can be far off."}, "notes": ["The gradients are for atoms at rest. Vzz is the tensor's principal value of largest size. A coupling is the size of eQVzz/h, for the isotope's tabulated quadrupole moment Q (Stone, IAEA, INDC(NDS)-0833, 2021). A site's number counts its element's sites in the structure's order.", "Spin–orbit coupling is left out, which can move the gradients at and beside Hf and Te. In our tests it moved some heavy elements' by next to nothing, and Bi's in Bi₂Se₃ by over half."], "caution": "Some of these results are doubtful; see the notes after them.", "values": {"sites": {"Hf1": {"Vzz_1e21_V_per_m2": 19.0, "asymmetry": 0.55, "isotope": "177Hf", "quadrupole_coupling_size_MHz": 1549, "highest_NQR_line_MHz": 321}, "Hf2": {"Vzz_1e21_V_per_m2": -23.1, "asymmetry": 0.36, "isotope": "177Hf", "quadrupole_coupling_size_MHz": 1882, "highest_NQR_line_MHz": 398}, "Hf3": {"Vzz_1e21_V_per_m2": 7.5, "asymmetry": 0.22, "isotope": "177Hf", "quadrupole_coupling_size_MHz": 611, "highest_NQR_line_MHz": 130}, "Co": {"Vzz_1e21_V_per_m2": 2.82, "asymmetry": 0.17, "Vzz_axis": "at 60° to its shortest bond (to Hf)", "isotope": "59Co", "quadrupole_coupling_size_MHz": 28.6, "highest_NQR_line_MHz": 6.12}, "Te": {"Vzz_1e21_V_per_m2": 11.0, "asymmetry": 0.42}}}, "structure": {"cell": {"a": 7.52, "b": 3.875, "c": 7.489, "beta": 112.23}, "sites": [["Hf", "2e", 0.0186, 0.25, 0.2102], ["Hf", "2e", 0.3264, 0.25, 0.9249], ["Hf", "2e", 0.6958, 0.25, 0.4081], ["Co", "2e", 0.0863, 0.25, 0.5955], ["Te", "2e", 0.6631, 0.25, 0.7862]], "relaxed_in": "r²SCAN", "starting_structure": "a calculated one from the Alexandria database"}, "ground_state": {"method": "r²SCAN", "program": "dft", "energy_above_hull_meV_per_atom": 110, "magnetic_order": "none"}, "notes_on_the_results": {"notes": ["By Löwdin's projections, Co's d orbitals hold 7.86 electrons, and dxy + dx²−y² − (dxz + dyz)/2 − dz² is −0.07, with z along the axis of Vzz. These counts move charge from anions to cations, so they compare only between sites with like neighbours, and to about 0.03 electron. A positive imbalance makes Vzz more positive, but uneven p orbitals, which aren't counted, often outweigh it.", "At Hf1, Hf2, Hf3 and Te, a coarser mesh of k-points may change the gradient by up to a quarter, or by 0.04 × 10²¹ V/m² where it is small."]}, "run_times": {"this_property": ["r²SCAN single point with electric field gradients, 2 runs (10 atoms): 63 s (936 k-points) and 1.9 min (2,112 k-points) on 16 vCPUs (Intel Xeon).", "r²SCAN single point (10 atoms, 432 k-points): 54 s on 16 vCPUs (Intel Xeon).", "Together these used 61 vCPU-minutes."]}}